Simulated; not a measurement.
{"formula": "Ba6PdCu", "space_group": "P-31c", "property": "magnetic moments under pressure", "method": {"name": "r²SCAN, from cells of slightly less and more volume with the shape and atoms relaxed, at 0 K", "program": "dft", "known_error": "In our tests of r²SCAN on three strongly magnetic metals, the net moment's fall with pressure was within 12% of the measured one in two of them, but three times too small in YFe₂, and in 29 crystals whose d ln m/d ln V was 1 or more, another meta-GGA found no magnetic order in half, and typically differed by a factor of two in the rest."}, "notes": ["The remaining notes are on the crystal's structure and ground state.", "r²SCAN can give a metal moments that are too large, or that the real one lacks, and can choose the wrong order."], "caution": "The crystal's structure or ground state is in some doubt; see the notes after the results.", "structure": {"cell": {"a": 7.938, "c": 15.184}, "sites": [["Ba", "12i", 0.0058, 0.3288, 0.123], ["Pd", "2b", 0, 0, 0], ["Cu", "2c", "1/3", "2/3", 0.25]], "relaxed_in": "r²SCAN", "starting_structure": "a calculated one from the Alexandria database"}, "values": {"log_moment_slope_with_log_volume": 0.09, "hydrostatic_bulk_modulus_GPa": 12.2}, "ground_state": {"method": "r²SCAN", "program": "dft", "energy_above_hull_meV_per_atom": 30, "magnetic_order": "ferromagnetic", "kind_of_order_is_decided_in_this_method": false}, "notes_on_the_results": {"notes": ["With 2% less and more volume (steps of 0.02 in ln V), and the shape and atoms relaxed, in the same magnetic order, the pressure changes by +0.25 and −0.23 GPa, which is a bulk modulus of 12.2 GPa. Each 1% of volume changes a by 0.35% and c by 0.30%.", "The integral of the spin density's size, which is 0.30 μB per atom, changes by −0.37% when squeezed and by −0.02% when stretched, so d ln m/d ln V is 0.09. The net moment changes by +0.032 and −0.031 μB per formula unit.", "The remaining notes are on the crystal's structure and ground state.", "The magnetic order is undecided, since no order with opposed spins was tried."]}, "run_times": {"this_property": ["r²SCAN relaxation in a fixed cell, 5 runs (16 atoms, 150 k-points, spin-polarised): from 99 s to 2.5 min (both of those: 1 step) on 16 vCPUs (AMD EPYC), summing to 10 min."]}}